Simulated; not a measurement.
{"formula": "Al2SbAs", "space_group": "P-4m2", "property": "a dopant's or impurity's charge states, levels and formation energy", "of": {"defect": "interstitial Li"}, "series": ["Guests between the atoms in Al2SbAs (P-4m2)", "Li between the atoms in different crystals"], "results": {"r²SCAN+rVV10": {"method": {"name": "r²SCAN+rVV10 supercell at one k-point, searched from several starting structures in PBEsol, corrected for its size, and set against HSE06's band edges, with the energies of the states that are stable or nearly so from a larger supercell of 96 atoms at four k-points", "program": "VASP 6.6.1 for the supercells and the alignment of the band edges, and our DFT code for the host's permittivities, gap in HSE06 and competing phases, with our own scripts for the search, the relaxations and the size correction", "known_error": "As it's run here, against 10 measured levels of interstitials (all in Si or Ge), this method was 0.08 eV off on average, or 7% of the gap (18% at worst), where guessing mid-gap is 27% off. Any that it didn't find in the gap (2) count as at its edge. That passed our mark. The tests of the method as it's run here weren't blind: the calculation, and our rules for which values count, were refined after results on those cases had been seen, though nothing was fitted to them. Formation energies were checked only for 8 interstitial 3d metals in Si, and were 0.43 eV (16%) from measured ones on average, and mostly too low.", "formation_energies": "They are VASP's, all lowered by 0.01 eV, which is our DFT code's difference from it on single points at a charge of +1, each with its own elements. That is because VASP's PAW files here are lighter."}, "values": {"host_band_gap_in_HSE06_eV": 1.33, "stable_charges": [1, 0], "transition_levels": [{"charges": "+1/0", "rests_on": "a hydrogen-like model with r²SCAN's band mass", "above_valence_band_eV": 1.31, "below_conduction_band_eV": 0.02, "kind": "shallow donor"}], "formation_energy_with_fermi_level_at_valence_band_top_eV": {"+1": -0.44, "0": 0.86}, "formation_energy_with_fermi_level_in_mid_gap_eV": 0.22, "growth_for_these_energies": {"favours_the_defect": "most", "chemical_potentials_from_elements_at_0_K_eV": {"Li": -0.85}, "in_equilibrium_with": ["the phases into which the crystal would decompose, in its place", "elemental Al", "solid AlSb from the Materials Project", "solid Li₃AlSb₂ from our own calculations"]}}, "bader_charges": {"method": "Bader's partition of r²SCAN+rVV10's density in our DFT code, on VASP's structures and spins, in units of e. They are usually much smaller than formal charges.", "by_the_cell's_charge": {"+1": {"guest": 0.87, "nearest_neighbours": [{"element": "Al", "count": 4, "mean_charge": 1.94, "in_the_perfect_crystal": 1.99}, {"element": "Sb", "count": 4, "mean_charge": -1.93, "in_the_perfect_crystal": -1.91}, {"element": "As", "count": 2, "mean_charge": -2.07, "in_the_perfect_crystal": -2.06}]}}}, "second_code": {"method": "Our DFT code repeated the stable states in r²SCAN+rVV10 as single points on VASP's structures and spins, with its own PAW files and its own energies of the elements. It then searched each for a lower electronic state, with the spin free and the atoms held. The structures, the band edges, any change in a larger supercell and any hydrogen-like estimate are taken from the first calculation, so those aren't checked.", "formation_energy_from_the_elements_in_mid_gap": {"VASP_eV": -0.62, "dft_eV": -0.63, "difference_as_percent": -1.6}, "search_by_charge": {"+1": "It found no state more than 0.05 eV lower."}}}, "HSE06": {"method": {"name": "HSE06 supercell at one k-point, with the atoms relaxed from where r²SCAN+rVV10 left them after a search in PBEsol, and corrected for its size, with r²SCAN+rVV10's changes of energy in a larger supercell of 96 atoms at four k-points", "program": "Our DFT code, after the semilocal runs in VASP 6.6.1, with our own scripts for the search, the relaxations and the size correction", "known_error": "As it's run here, against 9 measured levels of interstitials (all in Si or Ge), this method was 0.13 eV off on average, or 12% of the gap (28% at worst), where guessing mid-gap is 26% off. Any that it didn't find in the gap (2) count as at its edge. That missed our pass mark, since it lacked over a fifth of the levels. It gave no value for 1 more. The tests of the method as it's run here weren't blind: the calculation, and our rules for which values count, were refined after results on those cases had been seen, though nothing was fitted to them."}, "values": {"host_band_gap_eV": 1.34, "stable_charges": [1, 0], "transition_levels": [{"charges": "+1/0", "rests_on": "a hydrogen-like model with r²SCAN's band mass", "above_valence_band_eV": 1.32, "below_conduction_band_eV": 0.02, "kind": "shallow donor"}]}, "second_code": {"method": "For a random sample, VASP repeated this study in HSE06 with its own PAW files, from the same structures of r²SCAN's, which it relaxed. It shares the host's gap, the step from the supercell's k-point to the valence-band top, the permittivity and r²SCAN's changes in a larger supercell. It tried only the spins that r²SCAN had, and made no search for a lower state.", "formation_energy_from_the_elements_in_mid_gap": {"dft_eV": -0.54, "VASP_eV": -0.57, "difference_as_percent": -6.7}, "result": "Neither code has a settled deep level."}}, "DD-RSH-CAM": {"method": {"name": "DD-RSH-CAM supercell at one k-point, with the atoms relaxed from where r²SCAN+rVV10 left them after a search in PBEsol, and corrected for its size, with r²SCAN+rVV10's changes of energy in a larger supercell of 96 atoms at four k-points", "program": "Our DFT code, after the semilocal runs in VASP 6.6.1, with our own scripts for the search, the relaxations and the size correction", "known_error": "As it's run here, against 9 measured levels of interstitials (all in Si or Ge), this method was 0.23 eV off on average, or 20% of the gap (54% at worst), and mostly too high, where guessing mid-gap is 26% off. Any that it didn't find in the gap (2) count as at its edge. That missed our pass mark, since it lacked over a fifth of the levels. It gave no value for 1 more. The tests of the method as it's run here weren't blind: the calculation, and our rules for which values count, were refined after results on those cases had been seen, though nothing was fitted to them."}, "values": {"host_band_gap_eV": 1.42, "stable_charges": [1, 0], "transition_levels": [{"charges": "+1/0", "rests_on": "a hydrogen-like model with r²SCAN's band mass", "above_valence_band_eV": 1.4, "below_conduction_band_eV": 0.02, "kind": "shallow donor"}]}, "second_code": {"method": "For a random sample, VASP repeated this study in DD-RSH-CAM with its own PAW files, from the same structures of r²SCAN's, which it relaxed. It shares the host's gap, the step from the supercell's k-point to the valence-band top, the permittivity and r²SCAN's changes in a larger supercell. It tried only the spins that r²SCAN had, and made no search for a lower state.", "result": "Neither code has a settled deep level."}}}, "agreement": "The functionals r²SCAN+rVV10, HSE06 and DD-RSH-CAM agree that this defect can turn positive (a donor level), and that it is stable at a charge of +1 and 0. A level counts here however deep it is, and needn't dope the crystal. The one level that can be compared is (+1/0): r²SCAN+rVV10, HSE06 and DD-RSH-CAM make it shallow by the same hydrogen-like model, and differ by 1% of the gap. These results aren't independent: the hybrids start from r²SCAN+rVV10's structures and spins, or from each other's, and try no other charge, and r²SCAN+rVV10 takes HSE06's band edges.", "formation_energy_from_the_elements_in_mid_gap": {"about": "The guest comes from its element at 0 K, and any atom that it replaces returns to its own, so no compound limits their chemical potentials. The Fermi level is in the middle of HSE06's gap, and each method has its own lowest charge there. The elements have r²SCAN's structures and magnetic orders in each method, but for weak moments and moves worth under 0.05 eV, and any change that r²SCAN found in a larger supercell is added in each. Unless it's noted otherwise, the r²SCAN and rev-vdW-DF2 values are VASP's, shifted by our DFT code's difference from it on single points in r²SCAN. The HSE06 value comes from the same code and supercells as its levels, with no dispersion forces. The rev-vdW-DF2 value comes from single points in VASP on r²SCAN's structures and spins, at each charge within 0.5 eV of the lowest in r²SCAN. HSE06's and rev-vdW-DF2's formation energies haven't been checked against measurements.", "r²SCAN+rVV10": {"program": "VASP, shifted towards our DFT code", "charge": 1, "energy_eV": -0.63}, "HSE06": {"program": "our DFT code", "charge": 1, "energy_eV": -0.54, "by_charge_with_fermi_level_at_valence_band_top_eV": {"+1": -1.21}}, "rev-vdW-DF2": {"program": "VASP, shifted towards our DFT code", "charge": 1, "energy_eV": -0.56}, "agreement": {"on_the_sign": "they agree", "spread_eV": 0.09, "spread_as_percent_of_the_mean_size": 16}}, "explaining_quantities": {"about": "These are for the first supercell, and the charges that came out stable, except those whose energy is only an estimate. Each functional relaxes from the last one's structure, and stops once it's predicted to gain under 8 meV more (16 in r²SCAN, after its first step), so distances may be a few hundredths of an Å off its own minimum, or still the last one's. One k-point can split bonds that should be equal, by as much as 6% for a soft centre in a narrow gap, and so a splitting of that size doesn't show a real distortion. A guest's move off its site may be false too. Orbitals are Kohn–Sham ones at the supercell's one k-point, which misses the band edges, and count from that functional's own valence-band top with no correction for the cell's charge, so they aren't transition levels. The nearest atoms needn't all be bonded.", "host_band_edges_on_r²SCAN+rVV10's_structure_with_the_mean_potentials_aligned": {"r²SCAN+rVV10": {"valence_band_top_eV": 0.0, "conduction_band_bottom_eV": 1.02}, "HSE06": {"valence_band_top_eV": -0.25, "conduction_band_bottom_eV": 1.08}}, "host_static_permittivity_in_r²SCAN_principal_values": [11.1, 11.1, 11.2], "r²SCAN+rVV10": {"moments_and_shares": "within VASP's atomic spheres", "by_charge": {"+1": {"no_atom_moved_in_this_functional": true, "nearest_atoms_Å": {"Al": [2.74, 2.75, 2.75, 2.75], "As": [2.92, 2.93], "Sb": [2.93, 2.94, 2.95, 2.95]}, "largest_move_of_a_host_atom_Å": 0.12, "the_cell's_moment_μB": 0, "highest_filled_orbital": {"eV": -0.37, "percent_on_the_guest": 0}, "lowest_empty_orbital": {"eV": 1.4, "percent_on_the_guest": 2}}}}, "HSE06": {"moments_and_shares": "Hirshfeld's and Voronoi's, in our DFT code", "by_charge": {"+1": {"nearest_atoms_Å": {"Al": [2.74, 2.74, 2.74, 2.74], "As": [2.92, 2.93], "Sb": [2.94, 2.95, 2.95, 2.95]}, "largest_move_of_a_host_atom_Å": 0.12, "the_cell's_moment_μB": 0, "highest_filled_orbital": {"eV": -0.41, "percent_on_the_guest": 0}, "lowest_empty_orbital": {"eV": 1.74, "percent_on_the_guest": 2}}}}, "DD-RSH-CAM": {"moments_and_shares": "Hirshfeld's and Voronoi's, in our DFT code", "by_charge": {"+1": {"no_atom_moved_in_this_functional": true, "nearest_atoms_Å": {"Al": [2.74, 2.74, 2.75, 2.75], "As": [2.92, 2.92], "Sb": [2.93, 2.94, 2.95, 2.95]}, "largest_move_of_a_host_atom_Å": 0.12, "the_cell's_moment_μB": 0, "highest_filled_orbital": {"eV": -0.41, "percent_on_the_guest": 1}, "lowest_empty_orbital": {"eV": 1.81, "percent_on_the_guest": 2}}}}}, "structure": {"host": {"relaxed_in": "r²SCAN+rVV10", "relaxed_by": "our DFT code", "cell": {"a": 4.179, "c": 5.918}, "sites": [["Al", "2g", 0, 0.5, 0.2691], ["Sb", "1a", 0, 0, 0], ["As", "1c", 0.5, 0.5, 0.5]], "starting_structure": "an ordered model of a disordered alloy, made by putting other elements into a structure from the Materials Project or the Crystallography Open Database and relaxing it with the learned potential PET-OMat"}, "defect_in_r²SCAN+rVV10": {"supercell_vectors_Å": [[-4.179, -8.358, -5.918], [4.179, -8.358, 5.918], [-8.358, 4.179, 5.918]], "the_16_nearest_atoms_from_the_guest_by_charge_Å": {"+1": [["Al", 2.18, 0.0, 1.66], ["Al", -0.02, -2.18, -1.67], ["Al", -0.01, 2.19, -1.67], ["Al", -2.2, 0.01, 1.66], ["As", 0.0, 0.0, 2.92], ["As", -0.01, 0.0, -2.93], ["Sb", 2.07, -2.07, 0.0], ["Sb", 2.09, 2.08, -0.01], ["Sb", -2.1, -2.08, 0.0], ["Sb", -2.09, 2.09, 0.0], ["Al", -0.01, 2.1, 4.3], ["Al", -0.01, -2.09, 4.31], ["Al", -2.1, 0.0, -4.3], ["Al", 2.09, 0.01, -4.31], ["Al", 2.06, -4.17, 1.59], ["Al", 2.06, 4.18, 1.58]]}}}, "notes": {"on all the methods": ["Charges from +1 to −1 were calculated, in a supercell of 48 atoms whose images lie 11.1 Å apart. There, at one mean-value k-point, away from Γ, VASP relaxed 29 defect structures with PBEsol, and then, with r²SCAN+rVV10, the best at each charge that the defect held. A relaxation stops, often at its first step in the second functional, once it is predicted to gain under 4 meV more in the first or 8 meV in the second (16 after its first step), and that gain is counted. One that runs out of steps may have up to 50 meV left. The size correction (after Kumagai and Oba) uses a static permittivity of 11.1 to 11.2 by axis. Of the structures in PBEsol, 16 began from random places, at a charge of +1. An earlier best structure at each such charge was also relaxed further in PBEsol, towards a tolerance of 0.2 meV. Where PBEsol left other forms near the best there, the lowest few were relaxed in r²SCAN+rVV10 too. That stage found no clearly lower state that is counted.", "Only its likeliest places and some random ones were calculated, so a lower one may have been missed.", "A guest that takes a host atom's site, and leaves that atom between the others, can count as this defect too, but the search often misses such forms. The values aren't compared with those of the two as separate defects, which may cost less.", "Only the nearest neighbours are listed, so longer bonds may be left out.", "Every value leaves out spin–orbit coupling, which in r²SCAN+rVV10 narrows the host's gap by 0.17 eV (17%).", "The host was relaxed with its symmetry kept. On a coarser k-mesh that both codes took, VASP's gap with the supercell's PAW files differs from our DFT code's in HSE06 by +0.025 eV (+1.9%), and in DD-RSH-CAM by +0.101 eV (+7.2%). The conduction-band bottom is set by our DFT code's gap, so depths below it from VASP's cells would change by as much against VASP's own.", "DD-RSH-CAM's share of exact exchange comes from the electronic permittivity in r²SCAN, and wasn't made self-consistent. Fitted to the screening in the random-phase approximation on r²SCAN's bands, its inverse range is 1.17 Å⁻¹.", "The search can still miss a lower structure. In 91 settled defects of a random sample, twelve further random starting structures at each charge that they held lowered the least energy at some Fermi level by over 0.1 eV in 11, in r²SCAN's first supercell. The median of those falls was 0.4 eV (17% of the gap), and the largest 1.9 eV. Counting unstable charges too, 27 of 424 states fell by over 0.1 eV. This record's search had one more round than was tested there, and how often that still misses a structure wasn't measured.", "To scale any error here, 0.1 eV is 7.5% of this crystal's gap in HSE06. The tests and other runs of ours that the methods' notes cite mostly used earlier builds of the programs."], "on r²SCAN+rVV10": ["Aligned by the mean electrostatic potential, HSE06's valence-band top lies 0.25 eV below r²SCAN+rVV10's, and its conduction-band bottom 0.06 eV above r²SCAN+rVV10's, whose gap is 1.02 eV with the supercell's settings. Unless it is said below, a deep level stays put while those edges move, so its depth changes by that edge's shift.", "With r²SCAN+rVV10, VASP also relaxed the states that are stable or nearly so in a larger supercell, of 96 atoms whose images lie 14.5 Å apart, and corrected them likewise. That changed their energies by −0.01 eV at +1. In that cell they and the perfect crystal were last relaxed with four k-points in place of one, which by itself changed their energies by up to 0.01 eV. The results include those changes, while the structures are the first cell's. Any other charge takes the change of the nearest one that was repeated. Counting from the valence-band top, the first cell alone gave (+1/0) shallow, about 0.024 eV from the conduction-band bottom by a hydrogen-like model.", "The level (+1/0) is shallow: no deeper state of its electron was found by a search that began in PBEsol, and a hydrogen-like model with a calculated band mass of 0.22 free-electron masses binds it by roughly 0.024 eV.", "At a charge of +1, it has 4 Al at 2.75 Å, 2 As at 2.92 Å and 4 Sb at 2.95 Å.", "These energies put the crystal 37 meV per atom above its competing phases of other formulas, so it is taken as level with them, which narrows the chemical potentials' range or fixes them. From its element at 0 K, whatever else that would form, it costs 0.85 eV less.", "With the Fermi level less than 0.44 eV above the valence-band top its energy is below zero, so it would form until it had pushed the Fermi level back.", "The chemical potentials rest on energies at 0 K in r²SCAN+rVV10, by our DFT code, of the elements, the host and any competing phases, each relaxed within its symmetry and searched for lower magnetic states in small cells. Those phases were picked from lists of known and predicted crystals by earlier calculations and learned potentials' estimates, so one may have been missed. Unmeasured cells that seem to be only the host with a little of the guest weren't counted.", "The potentials depend on a compound of which our lists have no measured structure. If it isn't really so stable, the defect would usually cost less."], "on HSE06": ["Our DFT code then relaxed the perfect cell and two of the defect's structures in HSE06, on the same lattice but without dispersion forces. The perfect cell's atoms moved by up to 0.01 Å, which gained 0.01 eV, and the defect's structures were given the same moves beforehand. The valence-band top and the gap of 1.34 eV are HSE06's by our DFT code for the crystal's own cell, whose atoms were relaxed likewise, but on a k-mesh and with its symmetry kept. That widened the gap by 0.01 eV.", "At each structure's end our DFT code searched for a lower electronic state, with the net spin free. The atoms were held in that search, so it can miss a state that is lower only once they have moved. For the states that count it found none more than 0.03 eV lower.", "With r²SCAN+rVV10, VASP also relaxed the states that are stable or nearly so in a larger supercell, of 96 atoms whose images lie 14.5 Å apart, and corrected them likewise. That changed their energies by −0.01 eV at +1. In that cell they and the perfect crystal were last relaxed with four k-points in place of one, which by itself changed their energies by up to 0.01 eV. HSE06 wasn't run in that cell, and its energies at those charges are given the same changes. Any other charge takes the change of the nearest one that was repeated.", "As the Fermi level rises through the gap, the defect's charge goes from +1 to 0. (+1/0) is shallow: no deeper state of its electron was found, and a hydrogen-like model with a calculated band mass of 0.22 free-electron masses binds it by roughly 0.024 eV. No negative state was found to be stable in the gap.", "Counting from the valence-band top, the study from r²SCAN+rVV10's energies, in HSE06's gap of 1.33 eV on r²SCAN's structure, has (+1/0) shallow, about 0.024 eV from the conduction-band bottom by a hydrogen-like model.", "At a charge of +1, it has 4 Al at 2.74 Å, 2 As at 2.93 Å and 4 Sb at 2.95 Å.", "In HSE06 some of the charge is in a band at a charge of 0, so that state is left out.", "The defect's own relaxation in HSE06 gained 0.00 eV at +1.", "These further numbers aren't settled. A state at a charge of 0 isn't counted, since some of the charge is in a band. If it is counted, then by HSE06's own states, at +1 and 0, (+1/0) lies 0.16 eV inside the conduction band. The energy of so spread an electron depends on the cell. At its one k-point, the perfect crystal's lowest empty level lies 0.49 eV above the conduction-band bottom, and the electron gains up to 0.11 eV by exchange with itself.", "A shallow level's depth isn't the hybrid's own, since the model takes the mass and permittivity that the study in r²SCAN used."], "on DD-RSH-CAM": ["Our DFT code then relaxed the perfect cell and two of the defect's structures in DD-RSH-CAM, on the same lattice but without dispersion forces. The perfect cell's atoms moved by up to 0.01 Å, which gained 0.00 eV, and the defect's structures were given the same moves beforehand. The valence-band top and the gap of 1.42 eV are DD-RSH-CAM's by our DFT code for the crystal's own cell, whose atoms were relaxed likewise, but on a k-mesh and with its symmetry kept. That widened the gap by 0.01 eV. DD-RSH-CAM's share of exact exchange falls from 100% at short range to 11% at long range, which is the inverse of the crystal's electronic permittivity, and is half way between at 0.4 Å.", "At each structure's end our DFT code searched for a lower electronic state, with the net spin free. The atoms were held in that search, so it can miss a state that is lower only once they have moved. For the states that count it found none more than 0.03 eV lower.", "With r²SCAN+rVV10, VASP also relaxed the states that are stable or nearly so in a larger supercell, of 96 atoms whose images lie 14.5 Å apart, and corrected them likewise. That changed their energies by −0.01 eV at +1. In that cell they and the perfect crystal were last relaxed with four k-points in place of one, which by itself changed their energies by up to 0.01 eV. DD-RSH-CAM wasn't run in that cell, and its energies at those charges are given the same changes. Any other charge takes the change of the nearest one that was repeated.", "As the Fermi level rises through the gap, the defect's charge goes from +1 to 0. (+1/0) is shallow: no deeper state of its electron was found, and a hydrogen-like model with a calculated band mass of 0.22 free-electron masses binds it by roughly 0.024 eV. No negative state was found to be stable in the gap.", "Counting from the valence-band top, the study from r²SCAN+rVV10's energies, in HSE06's gap of 1.3 eV, has (+1/0) shallow, about 0.024 eV from the conduction-band bottom by a hydrogen-like model.", "At a charge of +1, it has 4 Al at 2.74 Å, 2 As at 2.92 Å and 4 Sb at 2.94 Å.", "In DD-RSH-CAM some of the charge is in a band at a charge of 0, so that state is left out.", "The defect's own relaxation in DD-RSH-CAM gained 0.00 eV at +1.", "These further numbers aren't settled. A state at a charge of 0 isn't counted, since some of the charge is in a band. If it is counted, then by DD-RSH-CAM's own states, at +1 and 0, (+1/0) lies 0.07 eV inside the conduction band. The energy of so spread an electron depends on the cell. At its one k-point, the perfect crystal's lowest empty level lies 0.47 eV above the conduction-band bottom, and the electron gains up to 0.18 eV by exchange with itself.", "A shallow level's depth isn't the hybrid's own, since the model takes the mass and permittivity that the study in r²SCAN used."]}, "run_times": ["HSE06 single point, with a search for lower states, in our DFT code (48 atoms): 182 s on 8 vCPUs (Intel Xeon).", "HSE06 relaxation, with a search for lower states, in our DFT code, 3 runs (48 to 49 atoms): 136 to 189 s each on 8 vCPUs (AMD EPYC, Intel Xeon).", "HSE06 band edges of the host in our DFT code (4 atoms): 5 s on 16 vCPUs (AMD EPYC).", "HSE06 relaxation of the host's own cell in our DFT code (4 atoms): 9 s on 8 vCPUs (AMD EPYC).", "HSE06 band edges of the host in our DFT code (4 atoms): 7 s on 8 vCPUs (AMD EPYC).", "DD-RSH-CAM single point, with a search for lower states, in our DFT code (48 atoms): 167 s on 8 vCPUs (Intel Xeon).", "DD-RSH-CAM relaxation, with a search for lower states, in our DFT code, 3 runs (48 to 49 atoms): 118 to 237 s each on 8 vCPUs (AMD EPYC, Intel Xeon).", "DD-RSH-CAM band edges of the host in our DFT code (4 atoms): 6 s on 16 vCPUs (AMD EPYC).", "DD-RSH-CAM relaxation of the host's own cell in our DFT code (4 atoms): 16 s on 8 vCPUs (Intel Xeon).", "DD-RSH-CAM band edges of the host in our DFT code (4 atoms): 11 s on 8 vCPUs (AMD EPYC).", "HSE06 single point of a reference in our DFT code (1 atoms): 7 s on 8 vCPUs (AMD EPYC).", "r²SCAN+rVV10 single point, with a search for lower states, in our DFT code, 2 runs (48 to 49 atoms): 33 to 51 s each on 8 vCPUs (AMD EPYC, Intel Xeon).", "r²SCAN+rVV10 single point of a reference in our DFT code (1 atoms): 3 s on 8 vCPUs (AMD EPYC)."]}